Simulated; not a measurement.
{"formula": "ZnMnAs2O7", "space_group": "P2_1/c", "property": "orbital make-up of the electronic states", "method": {"name": "r²SCAN+U (U = 1.7 eV on Mn), with Löwdin's projections of the states", "program": "our DFT code", "known_error": "In our tests on eleven compounds of Cr to Ni, VASP's U, which acts on other orbitals than our DFT code's, gave the d states 1 to 9 points more of the valence edge, in one made the lowest empty state another band's, and moved the d states' centre up by up to 0.4 eV and the anion's p down by up to 0.6 in the five where those were compared, while another choice of orbitals often changes a share by 10 to 60% of itself."}, "notes": ["Our DFT code projects the states on free atoms' orbitals, made orthogonal by Löwdin's method, and our own script averages over energy, so counts and shares are approximate.", "A shell's centre is the mean energy of the middle 80% of its filled states, over all its element's atoms, and its marks are the means around their 10% and 90% points. Its count includes its share of the bonds, so a formally empty shell has one too.", "What a shell has below the lowest energy that is counted, as in the 2s bands of N, O and F, is left out, so its count can be short.", "In our tests against measurement (in arXiv:1505.05245 and arXiv:2007.11150), r²SCAN put the d states of Zn and Cd 1.6 to 3.2 eV too high.", "Energies are from the valence-band top, and states are counted down to −12 eV, or −17 for Zn 3d and As 4s. A shell may have gaps between its marks, so its centre is a mean and needn't be a level. Weight in a distant band can pull a mark far out, and the centre too.", "The U lowers the filled states of the shell that it acts on and raises the empty ones, so these figures depend on its size.", "The shares of the highest filled and the lowest empty state are means over any states that are degenerate with them. Those within 0.3 eV can differ, since a flatter band nearby can outweigh that state.", "The remaining notes are on the crystal's structure and ground state.", "In our tests on oxides of divalent Mn or Ni, the gap in r²SCAN with a U was mostly too narrow, by up to 1.8 eV.", "r²SCAN+U can choose the wrong magnetic order, or give one to a crystal that really has none."], "caution": "Some of these results are doubtful; see the notes after them.", "structure": {"cell": {"a": 7.29, "b": 8.653, "c": 9.575, "beta": 116.89}, "sites": [["Zn", "4e", 0.2419, 0.0594, 0.1233], ["Mn", "4e", 0.2579, 0.0555, 0.6247], ["As", "4e", 0.0225, 0.74, 0.7154], ["As", "4e", 0.4816, 0.7465, 0.04], ["O", "4e", 0.0065, 0.5804, 0.6106], ["O", "4e", 0.1485, 0.2464, 0.7122], ["O", "4e", 0.0334, 0.598, 0.1243], ["O", "4e", 0.247, 0.7025, 0.8831], ["O", "4e", 0.3562, 0.2536, 0.5404], ["O", "4e", 0.4645, 0.5898, 0.626], ["O", "4e", 0.4948, 0.087, 0.3528]], "relaxed_in": "r²SCAN+U (U = 1.7 eV on Mn)", "starting_structure": "a calculated one from the Materials Project"}, "values": {"filled_shells": {"Zn 3d": {"electrons_per_atom": 10.0, "centre_eV": -5.01, "lower_mark_eV": -6.2, "upper_mark_eV": -3.1}, "Mn 3d": {"electrons_per_atom": 5.1, "centre_eV": -2.2, "lower_mark_eV": -4.7, "upper_mark_eV": -0.4}, "As 4s": {"electrons_per_atom": 0.5, "centre_eV": -10.11, "lower_mark_eV": -11.6, "upper_mark_eV": -6.5}, "As 4p": {"electrons_per_atom": 1.2, "centre_eV": -6.27, "lower_mark_eV": -8.8, "upper_mark_eV": -3.5}, "O 2p": {"electrons_per_atom": 5.1, "centre_eV": -3.92, "lower_mark_eV": -7.6, "upper_mark_eV": -1.8}}, "shares_within_0.3_eV_of_the_valence_band_top_percent": {"Mn 3d": 54, "O 2p": 40, "As 4p": 1, "Zn 3d": 1, "the rest": 4}, "shares_within_0.3_eV_of_the_conduction_band_bottom_percent": {"As 4s": 26, "O 2p": 15, "As 4p": 1, "the rest": 59}, "shares_of_the_highest_filled_state_percent": {"Mn 3d": 50, "O 2p": 45, "Zn 3d": 1, "As 4p": 1, "the rest": 3}, "shares_of_the_lowest_empty_state_percent": {"As 4s": 25, "O 2p": 12, "the rest": 62}}, "ground_state": {"method": "r²SCAN+U", "program": "our DFT code", "energy_above_hull_meV_per_atom": 11, "magnetic_order": "antiferromagnetic"}, "notes_on_the_results": {"notes": ["The rest of the states lies in shells that aren't named, such as most elements' outer s, or in no orbital, as between the atoms. At the conduction-band bottom it is so large that the named shells are a poor description. Most metals' empty p shells aren't projected on, so their neighbours' counts and shares take in part of that weight.", "The remaining notes are on the crystal's structure and ground state.", "The crystal's relaxation moved far from the starting structure."]}, "run_times": {"this_property": ["Our DFT code, r²SCAN+U single point with density of states (44 atoms, 36 k-points, 392-point k-mesh for the density of states, spin-polarised): 7.0 min on 16 vCPUs (AMD EPYC)."]}}